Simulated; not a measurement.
{"formula": "K2Mn(CO3)2", "space_group": "R-3m", "property": "effective masses", "method": {"name": "r²SCAN+U without spin–orbit coupling or phonons, as the bare bands' conductivity masses, averaged over each edge's carriers at 300 K", "program": "The DFT code and BoltzTraP2 26.3.1", "known_error": "We have no test on magnets, whose masses depend strongly on the functional and the U."}, "notes": ["A carrier's mass is the harmonic mean over directions.", "The distance to the next band is the least at one k-point, among the states within 0.1 eV of the edge.", "The masses are averaged over magnetic domains.", "The moments are held in their order, which a real crystal may have lost at 300 K. Another order, even of nearly the same energy, can halve or double a heavy mass.", "These masses can depend strongly on the U, and with the same U two codes differed by a quarter in one of our tests. Real carriers in such a crystal may hop as small polarons, which are left out.", "The remaining notes are on the crystal's structure and ground state.", "In our tests on oxides of divalent Mn or Ni, the gap in r²SCAN with a U was mostly too narrow, by up to 1.8 eV.", "r²SCAN+U can choose the wrong magnetic order, or give one to a crystal that really has none."], "structure": {"cell": {"a": 5.245, "c": 17.42}, "sites": [["K", "6c", 0, 0, 0.2103], ["Mn", "3a", 0, 0, 0], ["C", "6c", 0, 0, 0.4077], ["O", "18h", 0.1419, 0.8581, 0.5911]], "relaxed_in": "r²SCAN+U (U = 1.7 eV on Mn)", "starting_structure": "a calculated one from the Open Quantum Materials Database"}, "values": {"electron_mass_mₑ": 1.1, "electron_masses_by_direction_mₑ": {"in the ab plane": 0.94, "along c": 1.7}, "electron_density_of_states_mass_mₑ": 1.1, "effective_density_of_conduction_states_at_300_K_per_cm3": 2.9e+19, "distance_to_the_next_conduction_band_of_its_spin_eV": 0.65, "hole_mass_mₑ": 2.1, "hole_masses_by_direction_mₑ": {"in the ab plane": 1.5, "along c": 8.8}, "hole_density_of_states_mass_mₑ": 4.7, "effective_density_of_valence_states_at_300_K_per_cm3": 2.5e+20, "distance_to_the_next_valence_band_of_its_spin_eV": 0.3}, "ground_state": {"method": "r²SCAN+U", "program": "dft", "energy_above_hull_meV_per_atom": 0, "magnetic_order": "antiferromagnetic"}, "notes_on_the_results": {"notes": ["The magnetic cell is twice as large as the crystal's primitive cell. That folds the bands, so the next band can be the same one, brought from another wavevector."]}, "run_times": {"this_property": ["r²SCAN+U single point with band energies, 5 runs (22 atoms, 160 k-points, spin-polarised): from 27 s (bands at 63 k-points) to 90 s (bands at 320 k-points) on 16 vCPUs (Intel Xeon), summing to 4.8 min.", "BoltzTraP2, band interpolation and Boltzmann transport (22 atoms, 8 bands, 572 irreducible k-points): 5 s on 4 vCPUs (AMD EPYC).", "Together these used 77 vCPU-minutes."]}}